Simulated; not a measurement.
{"material": "amorphous Zr₅₂B₂₇Ti₂₁", "family": "amorphous metals", "design": {"base": "Zr", "second": "B", "second_percent": 27, "third": "Ti", "third_percent": 21, "fourth": null, "fourth_percent": 0}, "nominal_atomic_percent": {"B": 27.0, "Ti": 21.0, "Zr": 52.0}, "method": "The learned potential PET-MAD-S 1.6 cooled 6 melts of about 100 atoms (starting temperature 3500 to 3900 K) at 97 to 110 K/ps, with its pressure corrected to DFT's, to 45% of their starting temperature, and then to 300 K in a few ps. r²SCAN then relaxed each glass's atoms and volume at 0 K. So fast a quench leaves more disorder than a real glass has, and the composition may really crystallise or unmix. VASP then calculated the cells in r²SCAN at one k-point, without spin. A cell counts as relaxed if no force is over 0.15 eV/Å. A learned potential proposes how the ions follow a strain, and directions in which it slides are pinned. That can leave one cell's modulus a fifth too high. The moduli are Voigt's averages, an upper bound. Neighbours are counted within the mean of their solid-angle shells (but within 0.4 Å of the sum of their covalent radii for a pair of B or P with B, Si, P or Ge), and their means are over the atoms. The mean bond length averages each kind of bond's median. In the list of neighbours alone, the pairs of Zr with any metal are instead counted up to the first minimum in each pair's radial distribution function, pooled over our metallic glasses: 4.06 Å for Ti–Zr and 4.18 Å for Zr–Zr. Those minima are broad, and cutoffs that were 0.1 Å shorter would lower the count around Zr by 2%. The longest of those pairs needn't touch. The solid-angle shells leave out a large atom's furthest neighbours, so the mean coordination number is under this list's average of 12.9, and the mean bond length is shorter than it would be over this list's pairs. Counts up to those minima weren't in the check against measurements. The formation energy is from the elements' crystals and molecules, whose runs had their own cutoff and k-meshes, with no correction.", "check_against_measurements": {"summary": "Against measurements on amorphous metals, this method's mean error, and its root-mean-square error in a change, were: density 3% high and 9% (31 cases); Young's modulus 9% low and 17% (58 cases, and 2 with no value). Over amorphous materials of all sorts, they were 1% high and 2% for 50 bond lengths, and 1% high and 13% for 53 coordination numbers. No formation energy or thermal conductivity was compared. Magnetisations were compared almost only for alloys rich in Fe, Co and Ni. The spins start parallel, so a dilute alloy can keep a moment here and really be no ferromagnet, as Co₄₅Y₅₅ did, with 0.12 T.", "properties": {"density": {"bar": "missed, with an error in a change of 9%, against a bar of 5.5% and 80% for predicting no change", "least_change_taken_as_resolved": "10%"}, "Young's modulus": {"bar": "missed, with an error in a change of 17% (20% among films), against a bar of 11% and 81% for predicting no change", "least_change_taken_as_resolved": "22%"}}}, "density_g_per_cm3": {"mean": 5.801, "standard_error": 0.01, "cells": 6}, "youngs_modulus_gpa": null, "mean_coordination": {"mean": 11.547, "standard_error": 0.065, "cells": 6}, "mean_bond_length_angstrom": {"mean": 2.882, "standard_error": 0.005, "cells": 6}, "formation_energy_ev_per_atom": {"mean": -0.175, "standard_error": 0.004, "cells": 6}, "reuss_lower_bound_on_youngs_modulus_gpa": null, "neighbours": {"B": {"B": {"number": 0.901, "median_distance_angstrom": 1.752}, "Ti": {"number": 2.043, "median_distance_angstrom": 2.377}, "Zr": {"number": 5.42, "median_distance_angstrom": 2.56}}, "Ti": {"B": {"number": 2.627, "median_distance_angstrom": 2.377}, "Ti": {"number": 2.746, "median_distance_angstrom": 2.894}, "Zr": {"number": 8.087, "median_distance_angstrom": 3.125}}, "Zr": {"B": {"number": 2.814, "median_distance_angstrom": 2.56}, "Ti": {"number": 3.266, "median_distance_angstrom": 3.125}, "Zr": {"number": 8.981, "median_distance_angstrom": 3.267}}}, "notes_on_the_results": {"why_null": "Values of youngs_modulus_gpa and reuss_lower_bound_on_youngs_modulus_gpa that aren't known to be sound are left out."}, "run_times": ["melt and quench on the learned potential PET-MAD-S 1.6 (with VASP's single points, to correct its pressure), 6 runs (98 to 102 atoms): 5,819 to 6,986 s each on 4 vCPUs (AMD EPYC).", "r²SCAN relaxation in VASP, 6 runs (98 to 102 atoms): 1,344 to 3,101 s each on 16 vCPUs (AMD EPYC, Intel Xeon).", "r²SCAN elastic constants in VASP, 6 runs (98 to 102 atoms): 2,370 to 3,979 s each on 16 vCPUs (AMD EPYC, Intel Xeon)."]}